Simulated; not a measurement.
{"formula": "Sc3PdCu2", "space_group": "P-3m1", "property": "relaxed structure and formation energy", "method": {"name": "r²SCAN", "program": "dft", "known_error": "On alloys and other crystals with few anions or none in our tests, it missed measured formation enthalpies by 0.05 eV per atom and volumes by 1.5% on average. Its competing phases and elements may have used any of our builds. Put on one zero, their energies agreed within 0.13 meV per atom in nine of ten, but about one magnetic run in fifty ended in another state."}, "notes": ["A learned potential took the relaxation's first steps, and DFT finished it. No distortion of lower symmetry was looked for, except any that an order of spins or orbitals brings, so the crystal may be unstable against one.", "The hull is built from a list of measured and predicted phases of these elements, in the same method. Most of those were relaxed by a learned potential and then loosely by DFT, which in a few left the potential's cell as it was.", "In our tests the cohesive energies of 22 transition metals missed by 0.4 eV per atom on average, and a compound carries its elements' errors in proportion.", "The states at the Fermi level are averaged over about 0.1 eV.", "A label such as Sc1 counts that element's sites, in the structure's order.", "The formation energy is relative to hcp Sc (ferromagnetic in r²SCAN, unlike the real metal; the moments lower that metal by about 40 meV per Sc atom), fcc Pd (ferromagnetic in r²SCAN, unlike the real metal; the moments lower that metal by about 10 meV per Pd atom) and fcc Cu.", "Our list of phases has no other structure of this formula, so none was compared."], "structure": {"cell": {"a": 4.606, "c": 11.294}, "sites": [["Sc", "2c", 0, 0, 0.2474], ["Sc", "2d", "1/3", "2/3", 0.0815], ["Sc", "2d", "1/3", "2/3", 0.5839], ["Pd", "2d", "1/3", "2/3", 0.3338], ["Cu", "1a", 0, 0, 0], ["Cu", "1b", 0, 0, 0.5], ["Cu", "2d", "1/3", "2/3", 0.8368]], "relaxed_in": "r²SCAN", "before_relaxation": {"source": "a guess, made by putting other elements into another crystal's structure, and relaxing or resizing it with learned potentials", "space_group": "P-3m1", "cell": {"a": 4.605, "c": 11.311}, "sites": [["Sc", "2c", 0, 0, 0.2477], ["Sc", "2d", "1/3", "2/3", 0.0816], ["Sc", "2d", "1/3", "2/3", 0.5837], ["Pd", "2d", "1/3", "2/3", 0.3324], ["Cu", "1a", 0, 0, 0], ["Cu", "1b", 0, 0, 0.5], ["Cu", "2d", "1/3", "2/3", 0.835]]}}, "values": {"formation_energy_eV_per_atom": -0.481, "energy_above_hull_meV_per_atom": 3, "cohesive_energy_eV_per_atom": 4.48, "band_gap_eV": 0.0, "states_at_fermi_level_per_eV_per_atom": 0.64, "unenhanced_sommerfeld_coefficient_mJ_per_K2_per_mol_of_atoms": 1.51, "density_g_per_cm3": 5.9, "volume_Å3_per_atom": 17.29, "magnetic_order": "none", "dimensions_of_bonding": 3, "is_polar": false, "nearest_neighbours_Å": {"Sc–Cu": 2.76, "Sc–Pd": 2.82}, "neighbours": {"Sc1": "5 Cu (1 at 2.79, 3 at 2.82 and 1 at 2.85 Å), 3 Pd at 2.83 Å and 6 Sc (3 at 3.25 and 3 at 3.27 Å)", "Sc2": "7 Cu (1 at 2.76, 3 at 2.81 and 3 at 2.82 Å), 1 Pd at 2.85 Å and 6 Sc (3 at 3.23 and 3 at 3.25 Å)", "Sc3": "4 Pd (3 at 2.82 and 1 at 2.83 Å), 4 Cu (3 at 2.82 and 1 at 2.86 Å) and 6 Sc at 3.27 Å", "Pd": "8 Sc (3 at 2.82, 4 at 2.83 and 1 at 2.85 Å) and 6 Cu (3 at 3.26 and 3 at 3.28 Å)", "Cu1": "8 Sc (2 at 2.79 and 6 at 2.81 Å) and 6 Cu at 3.24 Å", "Cu2": "8 Sc (6 at 2.82 and 2 at 2.85 Å) and 6 Pd at 3.26 Å", "Cu3": "8 Sc (1 at 2.76, 6 at 2.82 and 1 at 2.86 Å), 3 Cu at 3.24 Å and 3 Pd at 3.28 Å"}, "lowest_mixture_of_other_formulas": [{"formula": "Sc6PdCu5", "space_group": "Cmmm", "share_of_atoms": 0.8, "formation_energy_eV_per_atom": -0.378, "structure_is_from": "Alexandria"}, {"formula": "ScPd", "space_group": "Pm-3m", "share_of_atoms": 0.2, "formation_energy_eV_per_atom": -0.908, "structure_is_from": "the Materials Project"}], "energy_above_that_mixture_meV_per_atom": 3}, "notes_on_the_results": {"notes": ["The relaxed crystal is itself among the listed phases, one built by analogy with a form of Sc₃PtCu₂.", "No lower state came from starting with parallel or opposed spins."]}, "run_times": {"relaxation_and_ground_state": ["The learned potential PET-MAD, first guess at the structure, which DFT may not use (12 atoms): 10 s on 4 vCPUs (AMD EPYC).", "r²SCAN single point, 10 runs (12 atoms): from 12 s (50 k-points, spin-polarised) to 27 s (243 k-points, spin-polarised, light settings) on 4 vCPUs (AMD EPYC), summing to 3.4 min.", "r²SCAN single point (12 atoms, 605 k-points): 8 s on 16 vCPUs (AMD EPYC).", "r²SCAN relaxation (12 atoms, 243 k-points, 4 steps): 11 s on 16 vCPUs (AMD EPYC).", "r²SCAN single point with band energies (12 atoms, 243 k-points, bands at 139 k-points): 13 s on 16 vCPUs (AMD EPYC).", "Together these used 23 vCPU-minutes."]}}